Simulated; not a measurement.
{"series": "on α-cristobalite SiO₂(101) with 4.9 single silanols per nm²: first Si(nPr)(OMe)₃ binds at O–H and loses OMe as MeOH; and in this step an H atom takes the grafted group's L, as HL", "what_changes": "which ligand L reacts", "about": "These values are gathered from the members' own records, and the series may have further members that aren't given here. A pair of members is compared in the methods that have both. The methods disagree on it if two put it in opposite orders, each by more than any stated margin, and it's otherwise too close to tell if one is within that margin. Signs are counted likewise. A percentage is null where the mean size is within the margin. Agreement between methods doesn't show that they're right.", "quantities": [{"quantity": "the barrier from the lowest earlier minimum on the surface to the saddle, in eV", "methods_and_checks": ["Plane-wave PAW DFT on slabs in the DFT code, with no zero-point terms. A learned potential proposed the structures, r²SCAN+rVV10 converged them, and any other method is a single point on those. This sort of step hasn't been checked against measurements. Where 17 of our saddles' energies from the gas were set against experiments, mostly for small molecules on silicon and metals, r²SCAN+rVV10 was off by 0.38 eV on average (70% of their mean size), and too low in 16. On the same structures the error was 0.30 eV (55%) in rev-vdW-DF2, 0.28 eV (51%) in RPBE. RPBE has no dispersion term, so can put a state that dispersion binds, as it does a large adsorbed molecule, far too high. The methods' agreement is therefore also counted without it. A value “on a cluster” is a hybrid's on the slab, corrected to the named method on a cluster that is cut from it, and so isn't independent of that hybrid's."], "members": [{"member": "OMe", "note": "Its radical was aimed by rule.", "r²SCAN+rVV10": 1.22, "CCSD(T) on a cluster": 1.68, "HSE06-D3(BJ)": 1.36, "rev-vdW-DF2": 0.96, "RPBE": 0.98, "ωB97M-V": 1.5}, {"member": "nPr", "note": "Its radical was aimed by rule.", "r²SCAN+rVV10": 1.19, "CCSD(T) on a cluster": 1.51, "HSE06-D3(BJ)": 1.31, "rev-vdW-DF2": 1.03, "RPBE": 1.08, "ωB97M-V": 1.46}], "agreement": {"margin": 0.03, "all methods but CCSD(T) on a cluster and RPBE": {"on_each_member's_sign": {"agree": 2, "disagree": 0}, "on_each_pair's_order": {"agree": 0, "disagree": 1}}, "all methods": {"on_each_member's_sign": {"agree": 2, "disagree": 0}, "on_each_pair's_order": {"agree": 0, "disagree": 1}}, "HSE06-D3(BJ) against r²SCAN+rVV10": {"on_each_member's_sign": {"agree": 2, "disagree": 0}, "on_each_pair's_order": {"agree": 0, "disagree": 0, "too_close_to_tell": 1}, "mean_difference": 0.13, "mean_absolute_difference_as_percent_of_the_mean_size": 10.8, "mean_absolute_difference_in_changes_between_members_as_percent_of_their_mean_size": 66.7}, "rev-vdW-DF2 against r²SCAN+rVV10": {"on_each_member's_sign": {"agree": 2, "disagree": 0}, "on_each_pair's_order": {"agree": 0, "disagree": 0, "too_close_to_tell": 1}, "mean_difference": -0.21, "mean_absolute_difference_as_percent_of_the_mean_size": 17.4, "mean_absolute_difference_in_changes_between_members_as_percent_of_their_mean_size": 333.3}, "ωB97M-V against r²SCAN+rVV10": {"on_each_member's_sign": {"agree": 2, "disagree": 0}, "on_each_pair's_order": {"agree": 0, "disagree": 0, "too_close_to_tell": 1}, "mean_difference": 0.275, "mean_absolute_difference_as_percent_of_the_mean_size": 22.8, "mean_absolute_difference_in_changes_between_members_as_percent_of_their_mean_size": 33.3}, "CCSD(T) on a cluster against r²SCAN+rVV10": {"on_each_member's_sign": {"agree": 2, "disagree": 0}, "on_each_pair's_order": {"agree": 0, "disagree": 0, "too_close_to_tell": 1}, "mean_difference": 0.39, "mean_absolute_difference_as_percent_of_the_mean_size": 32.4, "mean_absolute_difference_in_changes_between_members_as_percent_of_their_mean_size": 466.7}, "RPBE against r²SCAN+rVV10": {"on_each_member's_sign": {"agree": 2, "disagree": 0}, "on_each_pair's_order": {"agree": 0, "disagree": 0, "too_close_to_tell": 1}, "mean_difference": -0.175, "mean_absolute_difference_as_percent_of_the_mean_size": 14.5, "mean_absolute_difference_in_changes_between_members_as_percent_of_their_mean_size": 433.3}}}, {"quantity": "the largest rise on the whole way from the reactants to the products, any desorption included, in eV", "methods_and_checks": ["Plane-wave PAW DFT on slabs in the DFT code, with no zero-point terms. A learned potential proposed the structures, r²SCAN+rVV10 converged them, and any other method is a single point on those. This sort of step hasn't been checked against measurements. Where 17 of our saddles' energies from the gas were set against experiments, mostly for small molecules on silicon and metals, r²SCAN+rVV10 was off by 0.38 eV on average (70% of their mean size), and too low in 16. On the same structures the error was 0.30 eV (55%) in rev-vdW-DF2, 0.28 eV (51%) in RPBE. RPBE has no dispersion term, so can put a state that dispersion binds, as it does a large adsorbed molecule, far too high. The methods' agreement is therefore also counted without it. A value “on a cluster” is a hybrid's on the slab, corrected to the named method on a cluster that is cut from it, and so isn't independent of that hybrid's."], "members": [{"member": "OMe", "note": "Its radical was aimed by rule.", "r²SCAN+rVV10": 1.22, "CCSD(T) on a cluster": 1.69, "HSE06-D3(BJ)": 1.36, "rev-vdW-DF2": 0.96, "RPBE": 1.03, "ωB97M-V": 1.54}, {"member": "nPr", "note": "Its radical was aimed by rule.", "r²SCAN+rVV10": 1.19, "CCSD(T) on a cluster": 1.51, "HSE06-D3(BJ)": 1.31, "rev-vdW-DF2": 1.03, "RPBE": 1.12, "ωB97M-V": 1.5}], "agreement": {"margin": 0.03, "all methods but CCSD(T) on a cluster and RPBE": {"on_each_member's_sign": {"agree": 2, "disagree": 0}, "on_each_pair's_order": {"agree": 0, "disagree": 1}}, "all methods": {"on_each_member's_sign": {"agree": 2, "disagree": 0}, "on_each_pair's_order": {"agree": 0, "disagree": 1}}, "HSE06-D3(BJ) against r²SCAN+rVV10": {"on_each_member's_sign": {"agree": 2, "disagree": 0}, "on_each_pair's_order": {"agree": 0, "disagree": 0, "too_close_to_tell": 1}, "mean_difference": 0.13, "mean_absolute_difference_as_percent_of_the_mean_size": 10.8, "mean_absolute_difference_in_changes_between_members_as_percent_of_their_mean_size": 66.7}, "rev-vdW-DF2 against r²SCAN+rVV10": {"on_each_member's_sign": {"agree": 2, "disagree": 0}, "on_each_pair's_order": {"agree": 0, "disagree": 0, "too_close_to_tell": 1}, "mean_difference": -0.21, "mean_absolute_difference_as_percent_of_the_mean_size": 17.4, "mean_absolute_difference_in_changes_between_members_as_percent_of_their_mean_size": 333.3}, "ωB97M-V against r²SCAN+rVV10": {"on_each_member's_sign": {"agree": 2, "disagree": 0}, "on_each_pair's_order": {"agree": 0, "disagree": 0, "too_close_to_tell": 1}, "mean_difference": 0.315, "mean_absolute_difference_as_percent_of_the_mean_size": 26.1, "mean_absolute_difference_in_changes_between_members_as_percent_of_their_mean_size": 33.3}, "CCSD(T) on a cluster against r²SCAN+rVV10": {"on_each_member's_sign": {"agree": 2, "disagree": 0}, "on_each_pair's_order": {"agree": 0, "disagree": 0, "too_close_to_tell": 1}, "mean_difference": 0.395, "mean_absolute_difference_as_percent_of_the_mean_size": 32.8, "mean_absolute_difference_in_changes_between_members_as_percent_of_their_mean_size": 500.0}, "RPBE against r²SCAN+rVV10": {"on_each_member's_sign": {"agree": 2, "disagree": 0}, "on_each_pair's_order": {"agree": 0, "disagree": 0, "too_close_to_tell": 1}, "mean_difference": -0.13, "mean_absolute_difference_as_percent_of_the_mean_size": 10.8, "mean_absolute_difference_in_changes_between_members_as_percent_of_their_mean_size": 400.0}}}, {"quantity": "the saddle's energy from the gas, in eV", "methods_and_checks": ["Plane-wave PAW DFT on slabs in the DFT code, with no zero-point terms. A learned potential proposed the structures, r²SCAN+rVV10 converged them, and any other method is a single point on those. This sort of step hasn't been checked against measurements. Where 17 of our saddles' energies from the gas were set against experiments, mostly for small molecules on silicon and metals, r²SCAN+rVV10 was off by 0.38 eV on average (70% of their mean size), and too low in 16. On the same structures the error was 0.30 eV (55%) in rev-vdW-DF2, 0.28 eV (51%) in RPBE. RPBE has no dispersion term, so can put a state that dispersion binds, as it does a large adsorbed molecule, far too high. The methods' agreement is therefore also counted without it. A value “on a cluster” is a hybrid's on the slab, corrected to the named method on a cluster that is cut from it, and so isn't independent of that hybrid's."], "members": [{"member": "OMe", "note": "Its radical was aimed by rule.", "r²SCAN+rVV10": 1.16, "CCSD(T) on a cluster": 1.69, "HSE06-D3(BJ)": 1.34, "rev-vdW-DF2": 0.91, "RPBE": 1.03, "ωB97M-V": 1.54}, {"member": "nPr", "note": "Its radical was aimed by rule.", "r²SCAN+rVV10": 1.15, "CCSD(T) on a cluster": 1.5, "HSE06-D3(BJ)": 1.3, "rev-vdW-DF2": 1.0, "RPBE": 1.12, "ωB97M-V": 1.5}], "agreement": {"margin": 0.03, "all methods but CCSD(T) on a cluster and RPBE": {"on_each_member's_sign": {"agree": 2, "disagree": 0}, "on_each_pair's_order": {"agree": 0, "disagree": 1}}, "all methods": {"on_each_member's_sign": {"agree": 2, "disagree": 0}, "on_each_pair's_order": {"agree": 0, "disagree": 1}}, "HSE06-D3(BJ) against r²SCAN+rVV10": {"on_each_member's_sign": {"agree": 2, "disagree": 0}, "on_each_pair's_order": {"agree": 0, "disagree": 0, "too_close_to_tell": 1}, "mean_difference": 0.165, "mean_absolute_difference_as_percent_of_the_mean_size": 14.3, "mean_absolute_difference_in_changes_between_members_as_percent_of_their_mean_size": null}, "rev-vdW-DF2 against r²SCAN+rVV10": {"on_each_member's_sign": {"agree": 2, "disagree": 0}, "on_each_pair's_order": {"agree": 0, "disagree": 0, "too_close_to_tell": 1}, "mean_difference": -0.2, "mean_absolute_difference_as_percent_of_the_mean_size": 17.3, "mean_absolute_difference_in_changes_between_members_as_percent_of_their_mean_size": null}, "ωB97M-V against r²SCAN+rVV10": {"on_each_member's_sign": {"agree": 2, "disagree": 0}, "on_each_pair's_order": {"agree": 0, "disagree": 0, "too_close_to_tell": 1}, "mean_difference": 0.365, "mean_absolute_difference_as_percent_of_the_mean_size": 31.6, "mean_absolute_difference_in_changes_between_members_as_percent_of_their_mean_size": null}, "CCSD(T) on a cluster against r²SCAN+rVV10": {"on_each_member's_sign": {"agree": 2, "disagree": 0}, "on_each_pair's_order": {"agree": 0, "disagree": 0, "too_close_to_tell": 1}, "mean_difference": 0.44, "mean_absolute_difference_as_percent_of_the_mean_size": 38.1, "mean_absolute_difference_in_changes_between_members_as_percent_of_their_mean_size": null}, "RPBE against r²SCAN+rVV10": {"on_each_member's_sign": {"agree": 2, "disagree": 0}, "on_each_pair's_order": {"agree": 0, "disagree": 0, "too_close_to_tell": 1}, "mean_difference": -0.08, "mean_absolute_difference_as_percent_of_the_mean_size": 6.9, "mean_absolute_difference_in_changes_between_members_as_percent_of_their_mean_size": null}}}, {"quantity": "the adsorption energy, in eV", "methods_and_checks": ["Plane-wave PAW DFT on slabs in the DFT code, with no zero-point terms. A learned potential proposed the structures, r²SCAN+rVV10 converged them, and any other method is a single point on those. This sort of step hasn't been checked against measurements. Where 17 of our saddles' energies from the gas were set against experiments, mostly for small molecules on silicon and metals, r²SCAN+rVV10 was off by 0.38 eV on average (70% of their mean size), and too low in 16. On the same structures the error was 0.30 eV (55%) in rev-vdW-DF2, 0.28 eV (51%) in RPBE. RPBE has no dispersion term, so can put a state that dispersion binds, as it does a large adsorbed molecule, far too high. The methods' agreement is therefore also counted without it. A value “on a cluster” is a hybrid's on the slab, corrected to the named method on a cluster that is cut from it, and so isn't independent of that hybrid's."], "members": [{"member": "OMe", "note": "Its radical was aimed by rule.", "r²SCAN+rVV10": -0.06, "CCSD(T) on a cluster": 0.01, "HSE06-D3(BJ)": -0.02, "rev-vdW-DF2": -0.05, "RPBE": 0.05, "ωB97M-V": 0.03}, {"member": "nPr", "note": "Its radical was aimed by rule.", "r²SCAN+rVV10": -0.04, "CCSD(T) on a cluster": -0.01, "HSE06-D3(BJ)": -0.01, "rev-vdW-DF2": -0.03, "RPBE": 0.04, "ωB97M-V": 0.03}], "agreement": {"margin": 0.03, "all methods but CCSD(T) on a cluster and RPBE": {"on_each_member's_sign": {"agree": 0, "disagree": 0, "too_close_to_tell": 2}, "on_each_pair's_order": {"agree": 0, "disagree": 0, "too_close_to_tell": 1}}, "all methods": {"on_each_member's_sign": {"agree": 0, "disagree": 2}, "on_each_pair's_order": {"agree": 0, "disagree": 0, "too_close_to_tell": 1}}, "HSE06-D3(BJ) against r²SCAN+rVV10": {"on_each_member's_sign": {"agree": 0, "disagree": 0, "too_close_to_tell": 2}, "on_each_pair's_order": {"agree": 0, "disagree": 0, "too_close_to_tell": 1}, "mean_difference": 0.035, "mean_absolute_difference_as_percent_of_the_mean_size": 70.0, "mean_absolute_difference_in_changes_between_members_as_percent_of_their_mean_size": null}, "rev-vdW-DF2 against r²SCAN+rVV10": {"on_each_member's_sign": {"agree": 1, "disagree": 0, "too_close_to_tell": 1}, "on_each_pair's_order": {"agree": 0, "disagree": 0, "too_close_to_tell": 1}, "mean_difference": 0.01, "mean_absolute_difference_as_percent_of_the_mean_size": 20.0, "mean_absolute_difference_in_changes_between_members_as_percent_of_their_mean_size": null}, "ωB97M-V against r²SCAN+rVV10": {"on_each_member's_sign": {"agree": 0, "disagree": 0, "too_close_to_tell": 2}, "on_each_pair's_order": {"agree": 0, "disagree": 0, "too_close_to_tell": 1}, "mean_difference": 0.08, "mean_absolute_difference_as_percent_of_the_mean_size": 160.0, "mean_absolute_difference_in_changes_between_members_as_percent_of_their_mean_size": null}, "CCSD(T) on a cluster against r²SCAN+rVV10": {"on_each_member's_sign": {"agree": 0, "disagree": 0, "too_close_to_tell": 2}, "on_each_pair's_order": {"agree": 0, "disagree": 0, "too_close_to_tell": 1}, "mean_difference": 0.05, "mean_absolute_difference_as_percent_of_the_mean_size": 100.0, "mean_absolute_difference_in_changes_between_members_as_percent_of_their_mean_size": null}, "RPBE against r²SCAN+rVV10": {"on_each_member's_sign": {"agree": 0, "disagree": 2}, "on_each_pair's_order": {"agree": 0, "disagree": 0, "too_close_to_tell": 1}, "mean_difference": 0.095, "mean_absolute_difference_as_percent_of_the_mean_size": 190.0, "mean_absolute_difference_in_changes_between_members_as_percent_of_their_mean_size": null}}}, {"quantity": "the reaction energy, in eV", "methods_and_checks": ["Plane-wave PAW DFT on slabs in the DFT code, with no zero-point terms. A learned potential proposed the structures, r²SCAN+rVV10 converged them, and any other method is a single point on those. This sort of step hasn't been checked against measurements. Where 17 of our saddles' energies from the gas were set against experiments, mostly for small molecules on silicon and metals, r²SCAN+rVV10 was off by 0.38 eV on average (70% of their mean size), and too low in 16. On the same structures the error was 0.30 eV (55%) in rev-vdW-DF2, 0.28 eV (51%) in RPBE. RPBE has no dispersion term, so can put a state that dispersion binds, as it does a large adsorbed molecule, far too high. The methods' agreement is therefore also counted without it. A value “on a cluster” is a hybrid's on the slab, corrected to the named method on a cluster that is cut from it, and so isn't independent of that hybrid's."], "members": [{"member": "OMe", "note": "Its radical was aimed by rule.", "r²SCAN+rVV10": 0.84, "CCSD(T) on a cluster": 1.02, "HSE06-D3(BJ)": 0.81, "rev-vdW-DF2": 0.61, "RPBE": 0.09, "ωB97M-V": 1.04}, {"member": "nPr", "note": "Its radical was aimed by rule.", "r²SCAN+rVV10": -0.4, "CCSD(T) on a cluster": -0.23, "HSE06-D3(BJ)": -0.3, "rev-vdW-DF2": -0.55, "RPBE": -1.14, "ωB97M-V": -0.16}], "agreement": {"margin": 0.03, "all methods but CCSD(T) on a cluster and RPBE": {"on_each_member's_sign": {"agree": 2, "disagree": 0}, "on_each_pair's_order": {"agree": 1, "disagree": 0}}, "all methods": {"on_each_member's_sign": {"agree": 2, "disagree": 0}, "on_each_pair's_order": {"agree": 1, "disagree": 0}}, "HSE06-D3(BJ) against r²SCAN+rVV10": {"on_each_member's_sign": {"agree": 2, "disagree": 0}, "on_each_pair's_order": {"agree": 1, "disagree": 0}, "mean_difference": 0.035, "mean_absolute_difference_as_percent_of_the_mean_size": 10.5, "mean_absolute_difference_in_changes_between_members_as_percent_of_their_mean_size": 10.5}, "rev-vdW-DF2 against r²SCAN+rVV10": {"on_each_member's_sign": {"agree": 2, "disagree": 0}, "on_each_pair's_order": {"agree": 1, "disagree": 0}, "mean_difference": -0.19, "mean_absolute_difference_as_percent_of_the_mean_size": 30.6, "mean_absolute_difference_in_changes_between_members_as_percent_of_their_mean_size": 6.5}, "ωB97M-V against r²SCAN+rVV10": {"on_each_member's_sign": {"agree": 2, "disagree": 0}, "on_each_pair's_order": {"agree": 1, "disagree": 0}, "mean_difference": 0.22, "mean_absolute_difference_as_percent_of_the_mean_size": 35.5, "mean_absolute_difference_in_changes_between_members_as_percent_of_their_mean_size": 3.2}, "CCSD(T) on a cluster against r²SCAN+rVV10": {"on_each_member's_sign": {"agree": 2, "disagree": 0}, "on_each_pair's_order": {"agree": 1, "disagree": 0}, "mean_difference": 0.175, "mean_absolute_difference_as_percent_of_the_mean_size": 28.2, "mean_absolute_difference_in_changes_between_members_as_percent_of_their_mean_size": 0.8}, "RPBE against r²SCAN+rVV10": {"on_each_member's_sign": {"agree": 2, "disagree": 0}, "on_each_pair's_order": {"agree": 1, "disagree": 0}, "mean_difference": -0.745, "mean_absolute_difference_as_percent_of_the_mean_size": 120.2, "mean_absolute_difference_in_changes_between_members_as_percent_of_their_mean_size": 0.8}}}]}